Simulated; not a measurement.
{"formula": "BaCu3V2O8(OH)2", "space_group": "P-1", "property": "orbital make-up of the electronic states", "method": {"name": "r²SCAN+U (U = 3 eV on Cu and 1 eV on V), with Löwdin's projections of the states", "program": "our DFT code", "known_error": "In our tests on eleven compounds of Cr to Ni, VASP's U, which acts on other orbitals than our DFT code's, gave the d states 1 to 9 points more of the valence edge, in one made the lowest empty state another band's, and moved the d states' centre up by up to 0.4 eV and the anion's p down by up to 0.6 in the five where those were compared, while another choice of orbitals often changes a share by 10 to 60% of itself."}, "notes": ["Our DFT code projects the states on free atoms' orbitals, made orthogonal by Löwdin's method, and our own script averages over energy, so counts and shares are approximate.", "A shell's centre is the mean energy of the middle 80% of its filled states, over all its element's atoms, and its marks are the means around their 10% and 90% points. Its count includes its share of the bonds, so a formally empty shell has one too.", "What a shell has below the lowest energy that is counted, as in the 2s bands of N, O and F, is left out, so its count can be short.", "Energies are from the valence-band top, and states are counted down to −12 eV, or −17 for Ba 5p. A shell may have gaps between its marks, so its centre is a mean and needn't be a level. Weight in a distant band can pull a mark far out, and the centre too.", "The U lowers the filled states of the shell that it acts on and raises the empty ones, so these figures depend on its size.", "The shares of the highest filled and the lowest empty state are means over any states that are degenerate with them. Those within 0.3 eV can differ, since a flatter band nearby can outweigh that state.", "The rest of the states lies in shells that aren't named, such as most elements' outer s, or in no orbital, as between the atoms. Most metals' empty p shells aren't projected on, so their neighbours' counts and shares take in part of that weight.", "The empty d shell of Ba is projected on for the shares, and not for the counts.", "The d shell of Ba is wide enough to take in part of the neighbours' states, so its weight in the filled states can be too high.", "These states are calculated without spin–orbit coupling, which would split Ba 5p.", "The remaining notes are on the crystal's structure and ground state.", "In our tests on ten oxides and oxychlorides of divalent Cu, the gap in r²SCAN with a U missed measured ones by 0.4 eV on average, and was from 1.0 too narrow to 0.4 too wide.", "r²SCAN+U can choose the wrong magnetic order, or give one to a crystal that really has none.", "With a U, an order of the d orbitals can distort a crystal far more than it really does."], "caution": "The crystal's structure or ground state is in some doubt; see the notes after the results.", "values": {"filled_shells": {"Ba 5p": {"electrons_per_atom": 5.9, "centre_eV": -10.86, "lower_mark_eV": -11.0, "upper_mark_eV": -10.3}, "Cu 3d": {"electrons_per_atom": 9.2, "centre_eV": -3.49, "lower_mark_eV": -5.7, "upper_mark_eV": -1.4}, "V 3d": {"electrons_per_atom": 2.9, "centre_eV": -3.42, "lower_mark_eV": -4.8, "upper_mark_eV": -1.9}, "O 2p": {"electrons_per_atom": 5.0, "centre_eV": -2.87, "lower_mark_eV": -5.9, "upper_mark_eV": -0.9}, "H 1s": {"electrons_per_atom": 0.3, "centre_eV": -7.24, "lower_mark_eV": -8.2, "upper_mark_eV": -3.8}}, "shares_within_0.3_eV_of_the_valence_band_top_percent": {"O 2p": 68, "Cu 3d": 28, "V 3d": 1, "the rest": 2}, "shares_within_0.3_eV_of_the_conduction_band_bottom_percent": {"Cu 3d": 64, "O 2p": 21, "V 3d": 9, "the rest": 6}, "shares_of_the_highest_filled_state_percent": {"O 2p": 71, "Cu 3d": 28, "the rest": 1}, "shares_of_the_lowest_empty_state_percent": {"Cu 3d": 70, "O 2p": 17, "V 3d": 6, "the rest": 7}, "other_spins_edge_below_the_valence_band_top_eV": 0.01, "other_spins_edge_above_the_conduction_band_bottom_eV": 0.06, "top_and_bottom_have_opposite_spins": false}, "structure": {"cell": {"a": 5.846, "b": 5.954, "c": 7.637, "alpha": 67.76, "beta": 88.39, "gamma": 60.77}, "sites": [["Ba", "1a", 0, 0, 0], ["Cu", "1b", 0, 0, 0.5], ["Cu", "1g", 0, 0.5, 0.5], ["Cu", "1h", 0.5, 0.5, 0.5], ["V", "2i", 0.3911, 0.197, 0.2309], ["O", "2i", 0.2009, 0.5931, 0.623], ["O", "2i", 0.2491, 0.9879, 0.3106], ["O", "2i", 0.2719, 0.0129, 0.7051], ["O", "2i", 0.2717, 0.4582, 0.3239], ["O", "2i", 0.3096, 0.3597, 0.9899], ["H", "2i", 0.2424, 0.5026, 0.7684]], "relaxed_in": "r²SCAN+U (U = 3 eV on Cu and 1 eV on V)", "starting_structure": "a calculated one from the Materials Project"}, "ground_state": {"method": "r²SCAN+U", "program": "our DFT code", "energy_above_hull_meV_per_atom": 0, "magnetic_order": "ferrimagnetic"}, "notes_on_the_results": {"notes": ["The highest energy at which Ba 5p holds most of the states is −10.71 eV, and the next band begins 2.40 eV above that.", "The remaining notes are on the crystal's structure and ground state.", "The crystal's relaxation began in space group C2/m with 18 atoms in the primitive cell, and didn't keep that symmetry.", "The electrons with a U may settle in several states, and this is the lowest that a search found in this cell."]}, "run_times": {"this_property": ["Our DFT code, r²SCAN+U single point with density of states, 2 runs (18 atoms, 120 k-points, 1,056-point k-mesh for the density of states, spin-polarised): 2.6 to 2.8 min each on 16 vCPUs (AMD EPYC).", "Of these, the runs added for the analysis of the shells (methods run: r²SCAN+U) used 45 vCPU-minutes.", "Of these, the runs added for the analysis of the band edges (methods run: r²SCAN+U) used 41 vCPU-minutes.", "A calculation may also rest on runs that weren't added for it."]}}